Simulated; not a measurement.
{"material": "amorphous SiO₂/largely crystalline HfO₂ with an oxide layer of 75% Nb and 25% Ga", "family": "dipole layers between amorphous silica and largely crystalline hafnia", "design": {"dopant": "Ga", "codopant": "Nb", "share": 75}, "added_cations_1e14_per_cm2": {"Ga": 1.81, "Nb": 5.44}, "method": "Learned potentials made this structure. NEP89 quenched the two films, and PET-MAD relaxed them, and then, with every mass set to 25 u, melted the middle of the stack at 5000 K, held it at 3200 K for 4.5 ps, cooled it to 1400 K in 9 ps and then to 100 K, and relaxed it. r²SCAN at 500 eV (PAW, Γ point, dipole correction) then relaxed it for up to 12 steps, towards 0.12 eV/Å. Atoms tagged 0 stayed where the potentials put them, and those tagged 2 moved as one body. The undoped stacks' and crystalline oxides' values were calculated beforehand in the DFT code, with the same PAW files. A threshold shift is the vacuum step of a blank, which is the same stack with a layer of HfO₂, less this stack's.", "check_against_measurements": "This method missed its check: for six elements, differences between mean shifts were 0.32 V off, where 0.25 was allowed and predicting no change gives 0.44. That supports a large change's direction, and not its size. The other quantities are unchecked. No measured shift was compared for Ga. No measured shift was compared for Nb.", "limits": "There is no silicon channel, gate metal or fixed charge, and the layer was put at the interface by hand. The potentials have no explicit long-range electrostatics. PET-MAD's energies favour large dipoles more than r²SCAN's do, so it probably exaggerates differences between layers. The slab's free faces can set its gap. The melt's height is fixed by an assumed volume for each oxide, which the added thickness mostly repeats.", "note": "This is one small glass. Its step scatters from glass to glass by 0.6 to 1.2 V, depending on the layer, so only the mean of many is a prediction. A state's shares are as the DFT code divides it among the atoms, and another division would give other shares.", "zero_of_the_shifts": "The blank only adds HfO₂ to HfO₂, which should shift nothing, yet its vacuum step lies 0.26 ± 0.05 V from that of the stack with no layer, for an unknown cause. So the zero of these shifts is unsure by about that much, and those from the blank were mostly more negative than the measured ones. This layer's mean shift is negative from the blank and positive from the stack with no layer, so the calculation doesn't show which way it moves a threshold.", "threshold_shift_of_all_cells_V": {"mean": -0.053, "standard_error": 0.064, "cells": 125, "mean_from_the_stack_with_no_layer": 0.201}, "r2SCAN": {"vacuum_step_hafnia_less_silica_eV": -2.136, "slab_gap_eV": 3.352, "highest_filled_state_shares": {"Si": 0.01, "O": 0.95, "Hf": 0.01, "Nb": 0.01, "Ga": 0.01}, "lowest_empty_state_shares": {"Si": 0.0, "O": 0.32, "Hf": 0.06, "Nb": 0.61, "Ga": 0.01}, "threshold_shift_V": 0.763, "largest_force_left_eV_per_angstrom": 0.241, "dopants": {"Ga": {"effective_coordination_number": 4.36, "oxygen_bond_angstrom": 1.887, "share_of_its_oxygens_on_Si": 0.22, "share_of_its_oxygens_on_Hf": 0.67}, "Nb": {"effective_coordination_number": 4.79, "oxygen_bond_angstrom": 1.934, "share_of_its_oxygens_on_Si": 0.19, "share_of_its_oxygens_on_Hf": 0.74}}, "Si_O_Si_bridges": 44, "oxygens_on_one_Si": 8, "O_O_bonds": 0}, "structure_from_the_learned_potentials": {"cell_angstrom": [10.5, 10.5, 30.0], "elements": "Si Si Si O Si O Si O O O O Si Si Si Si O O Si O Si Si O O Si O Si O O Si O O Si O Si O Si Si O Si Si Si O O O O O O O O Si O O O O Si O O O O O O O O O O O O O O O O O O Hf Hf O O O O O O O O O Hf O O O O O O O O Hf O O O Hf O Hf O O Hf O Hf Hf Hf O O O Hf O O Hf Hf O O Hf O O Hf Hf O O O Hf Hf O O Hf Hf O Hf O O O O Hf Hf O O Hf O O O Nb Nb O O O O O O O Ga O O O Nb Nb Nb Nb O O O O O O Ga O", "tags": "10111100011101110101110110100110100001000111000001010100100100000101011121111211211122212221211122121122112222222211222211212111121121211212122111111111111111111111111111", "positions_angstrom": [[10.326, 8.21, 14.575], [4.583, 10.281, 6.418], [4.375, 6.378, 10.504], [2.164, 9.328, 11.856], [0.575, 9.083, 11.837], [8.217, 3.994, 10.39], [7.96, 3.932, 8.804], [3.571, 0.845, 5.66], [2.392, 4.998, 7.922], [7.204, 5.503, 12.342], [5.728, 7.036, 9.896], [8.521, 5.164, 11.472], [2.43, 1.911, 6.177], [3.305, 10.424, 11.559], [4.418, 3.488, 10.498], [3.01, 0.67, 10.141], [4.439, 0.126, 8.021], [2.556, 2.673, 12.69], [9.932, 1.533, 7.676], [9.872, 3.113, 13.145], [8.905, 0.623, 11.65], [4.542, 6.832, 19.033], [4.771, 2.489, 9.199], [5.668, 5.115, 12.622], [4.385, 4.915, 9.793], [3.667, 1.329, 8.822], [2.944, 6.913, 10.06], [2.744, 3.464, 5.749], [8.448, 7.494, 6.975], [9.646, 6.572, 18.732], [3.139, 1.12, 12.717], [3.612, 7.319, 6.705], [1.072, 7.564, 15.428], [7.721, 10.218, 6.236], [0.664, 5.128, 6.056], [2.115, 6.365, 8.754], [6.062, 6.389, 8.443], [8.916, 2.068, 12.38], [2.249, 4.91, 6.297], [8.604, 1.15, 8.53], [9.87, 1.815, 6.072], [2.95, 3.231, 11.205], [0.103, 8.508, 10.415], [8.923, 6.495, 10.645], [9.361, 3.34, 5.735], [0.924, 1.578, 5.608], [7.606, 2.42, 8.345], [9.434, 7.773, 8.253], [8.337, 8.736, 5.934], [9.982, 7.235, 9.667], [4.711, 6.505, 7.583], [4.59, 6.213, 12.076], [7.852, 10.403, 7.849], [10.339, 10.493, 12.058], [9.651, 4.77, 6.478], [9.295, 4.494, 8.051], [0.635, 6.17, 9.328], [6.132, 10.405, 5.891], [3.072, 6.178, 5.649], [9.646, 4.59, 12.493], [4.128, 8.732, 6.119], [7.008, 7.414, 7.668], [8.808, 6.131, 6.144], [6.715, 4.896, 8.433], [2.352, 7.602, 7.715], [0.15, 8.044, 13.004], [8.712, 0.802, 5.493], [4.743, 9.737, 11.549], [2.51, 1.845, 7.804], [8.94, 0.866, 10.053], [5.394, 5.294, 14.196], [0.965, 2.77, 13.009], [8.606, 1.667, 24.434], [3.068, 7.022, 20.353], [8.397, 10.424, 20.279], [6.728, 8.489, 16.734], [2.56, 0.789, 15.412], [8.575, 3.418, 22.479], [10.095, 10.484, 19.128], [2.04, 1.47, 20.049], [0.921, 8.653, 24.507], [4.499, 8.632, 20.815], [7.356, 4.896, 20.312], [1.958, 5.248, 20.72], [4.73, 5.156, 22.963], [8.609, 8.66, 24.443], [8.573, 10.407, 22.487], [4.311, 8.523, 17.211], [5.85, 3.409, 22.667], [3.36, 1.66, 24.446], [8.578, 6.918, 22.478], [4.386, 1.676, 20.944], [0.605, 6.912, 22.678], [3.316, 3.312, 20.322], [6.142, 3.064, 15.043], [9.887, 5.408, 20.911], [3.361, 8.651, 24.434], [7.319, 6.909, 24.06], [1.643, 6.758, 18.703], [9.986, 5.164, 22.965], [4.923, 3.253, 18.985], [7.061, 6.871, 18.687], [7.314, 3.413, 24.06], [3.326, 6.889, 22.486], [8.34, 6.845, 20.361], [3.318, 10.42, 20.424], [9.986, 8.659, 22.976], [3.32, 10.412, 22.489], [3.321, 3.4, 22.48], [3.359, 5.147, 24.44], [9.986, 1.661, 22.972], [0.919, 1.662, 24.502], [0.916, 5.161, 24.498], [7.317, 10.411, 24.068], [5.801, 8.636, 18.95], [9.566, 8.65, 17.353], [0.598, 3.411, 22.681], [2.07, 10.407, 24.077], [6.17, 8.657, 24.491], [0.599, 10.408, 22.694], [0.325, 1.924, 19.12], [5.73, 5.177, 19.132], [6.165, 5.16, 24.489], [6.167, 8.428, 14.106], [8.606, 5.168, 24.43], [8.332, 7.225, 16.865], [6.018, 1.442, 18.397], [5.439, 0.262, 14.11], [9.688, 1.713, 20.876], [2.069, 6.903, 24.07], [0.298, 8.486, 18.889], [2.025, 8.832, 20.143], [4.729, 1.661, 22.969], [9.739, 8.474, 20.69], [6.167, 1.666, 24.492], [4.658, 10.463, 18.973], [7.214, 8.62, 20.512], [4.737, 8.655, 22.967], [4.343, 1.7, 14.943], [5.845, 10.41, 22.683], [9.686, 3.635, 19.152], [2.07, 3.407, 24.068], [5.851, 6.905, 22.669], [4.473, 5.058, 20.801], [5.7, 5.067, 17.076], [5.412, 9.268, 15.584], [4.526, 4.637, 15.756], [7.532, 2.45, 17.346], [1.698, 3.638, 18.873], [3.435, 3.292, 13.907], [7.688, 10.195, 12.076], [3.584, 8.604, 14.872], [1.698, 9.32, 17.349], [8.235, 5.166, 16.369], [6.111, 9.678, 12.72], [3.2, 5.943, 16.16], [3.922, 3.043, 16.442], [8.957, 7.522, 14.991], [0.574, 5.161, 19.412], [2.778, 7.78, 16.28], [7.802, 3.469, 15.837], [1.038, 0.173, 16.182], [10.438, 9.851, 14.901], [5.349, 0.606, 16.515], [0.348, 1.593, 17.094], [9.303, 3.059, 14.692], [7.288, 1.781, 20.072], [7.155, 10.254, 18.649], [8.336, 3.265, 20.536], [5.427, 3.685, 11.795]]}, "structure_after_r2SCAN": {"cell_angstrom": [10.5, 10.5, 30.0], "elements": "Si Si Si O Si O Si O O O O Si Si Si Si O O Si O Si Si O O Si O Si O O Si O O Si O Si O Si Si O Si Si Si O O O O O O O O Si O O O O Si O O O O O O O O O O O O O O O O O O Hf Hf O O O O O O O O O Hf O O O O O O O O Hf O O O Hf O Hf O O Hf O Hf Hf Hf O O O Hf O O Hf Hf O O Hf O O Hf Hf O O O Hf Hf O O Hf Hf O Hf O O O O Hf Hf O O Hf O O O Nb Nb O O O O O O O Ga O O O Nb Nb Nb Nb O O O O O O Ga O", "tags": "10111100011101110101110110100110100001000111000001010100100100000101011121111211211122212221211122121122112222222211222211212111121121211212122111111111111111111111111111", "positions_angstrom": [[10.794, 7.922, 14.438], [4.583, 10.281, 6.418], [4.377, 6.325, 10.536], [2.342, 9.214, 11.762], [0.752, 8.996, 11.739], [8.251, 3.998, 10.387], [7.96, 3.932, 8.804], [3.571, 0.845, 5.66], [2.392, 4.998, 7.922], [7.294, 5.473, 12.373], [5.718, 6.993, 9.91], [8.604, 5.135, 11.486], [2.43, 1.911, 6.177], [3.418, 10.38, 11.526], [4.465, 3.442, 10.534], [3.042, 0.689, 10.167], [4.439, 0.126, 8.021], [2.668, 2.546, 12.819], [9.932, 1.533, 7.676], [9.977, 3.067, 13.183], [9.108, 0.574, 11.596], [4.804, 6.378, 19.003], [4.771, 2.489, 9.199], [5.764, 5.04, 12.613], [4.345, 4.864, 9.836], [3.667, 1.329, 8.822], [2.951, 6.874, 10.079], [2.744, 3.464, 5.749], [8.448, 7.494, 6.975], [9.972, 6.252, 18.723], [3.203, 0.967, 12.79], [3.612, 7.319, 6.705], [1.713, 7.735, 15.263], [7.721, 10.218, 6.236], [0.664, 5.128, 6.056], [2.115, 6.365, 8.754], [6.062, 6.389, 8.443], [9.122, 1.993, 12.361], [2.249, 4.91, 6.297], [8.604, 1.15, 8.53], [9.87, 1.815, 6.072], [3.067, 3.158, 11.366], [0.2, 8.497, 10.325], [8.989, 6.495, 10.687], [9.361, 3.34, 5.735], [0.924, 1.578, 5.608], [7.606, 2.42, 8.345], [9.434, 7.773, 8.253], [8.337, 8.736, 5.934], [10.005, 7.219, 9.649], [4.711, 6.505, 7.583], [4.658, 6.137, 12.104], [7.852, 10.403, 7.849], [10.525, 10.401, 12.024], [9.651, 4.77, 6.478], [9.295, 4.494, 8.051], [0.637, 6.137, 9.313], [6.132, 10.405, 5.891], [3.072, 6.178, 5.649], [9.729, 4.526, 12.494], [4.128, 8.732, 6.119], [7.008, 7.414, 7.668], [8.808, 6.131, 6.144], [6.715, 4.896, 8.433], [2.352, 7.602, 7.715], [0.43, 7.847, 12.845], [8.712, 0.802, 5.493], [4.892, 9.789, 11.468], [2.51, 1.845, 7.804], [9.087, 0.875, 10.014], [5.467, 5.039, 14.193], [1.091, 2.757, 13.152], [8.906, 1.192, 24.454], [3.401, 6.466, 20.406], [8.691, 9.984, 20.321], [7.529, 8.247, 16.355], [2.774, 0.052, 15.52], [8.876, 2.943, 22.5], [10.414, 9.976, 19.26], [2.352, 0.989, 20.054], [1.221, 8.178, 24.528], [4.831, 8.152, 20.837], [7.678, 4.453, 20.224], [2.269, 4.673, 20.807], [5.03, 4.68, 22.984], [8.909, 8.185, 24.464], [8.873, 9.932, 22.508], [5.089, 8.071, 17.119], [6.15, 2.934, 22.688], [3.66, 1.185, 24.466], [8.878, 6.443, 22.499], [4.694, 1.197, 20.966], [0.906, 6.437, 22.699], [3.646, 2.836, 20.329], [6.234, 2.79, 15.067], [10.181, 4.943, 20.914], [3.661, 8.176, 24.454], [7.62, 6.434, 24.081], [1.953, 6.23, 18.876], [10.286, 4.689, 22.986], [5.233, 2.8, 19.0], [7.352, 6.536, 18.651], [7.614, 2.938, 24.08], [3.626, 6.414, 22.506], [8.644, 6.426, 20.35], [3.604, 9.959, 20.444], [10.286, 8.184, 22.997], [3.62, 9.937, 22.51], [3.621, 2.925, 22.501], [3.659, 4.672, 24.46], [10.286, 1.186, 22.993], [1.219, 1.187, 24.523], [1.216, 4.686, 24.518], [7.617, 9.936, 24.088], [6.071, 8.202, 19.089], [10.327, 8.353, 17.236], [0.898, 2.936, 22.702], [2.37, 9.932, 24.098], [6.47, 8.182, 24.512], [0.899, 9.934, 22.714], [0.642, 1.429, 19.114], [6.044, 4.75, 19.04], [6.465, 4.685, 24.51], [6.662, 8.311, 13.817], [8.906, 4.693, 24.451], [8.891, 6.901, 16.815], [6.313, 0.986, 18.366], [5.717, 0.068, 14.102], [9.993, 1.266, 20.893], [2.369, 6.428, 24.091], [0.734, 8.025, 19.012], [2.354, 8.313, 20.306], [5.029, 1.186, 22.99], [10.064, 7.979, 20.757], [6.467, 1.191, 24.513], [4.928, 10.003, 18.987], [7.541, 8.18, 20.595], [5.037, 8.18, 22.988], [4.365, 1.202, 15.041], [6.145, 9.935, 22.704], [10.008, 3.159, 19.151], [2.37, 2.932, 24.089], [6.152, 6.43, 22.69], [4.789, 4.627, 20.786], [5.984, 4.517, 17.006], [6.051, 8.967, 15.44], [4.662, 4.17, 15.702], [7.734, 2.145, 17.34], [2.008, 3.154, 18.899], [3.578, 3.011, 14.093], [7.879, 10.148, 11.953], [4.273, 8.204, 14.836], [2.331, 8.735, 17.576], [8.483, 4.938, 16.488], [6.302, 9.652, 12.57], [3.502, 5.643, 16.24], [4.053, 2.61, 16.502], [9.71, 6.914, 15.014], [0.899, 4.655, 19.472], [3.408, 7.537, 16.293], [7.844, 3.291, 15.908], [1.208, -0.658, 16.288], [10.546, 9.529, 14.829], [5.662, 0.244, 16.507], [0.682, 0.867, 17.173], [9.309, 2.987, 14.693], [7.604, 1.322, 20.068], [7.441, 9.774, 18.666], [8.644, 2.814, 20.527], [5.552, 3.634, 11.756]]}, "run_times": ["melt and quench of 2 cells with the learned potential PET-MAD, 64 runs (170 atoms): 2,083 to 6,668 s each on 4 vCPUs (AMD EPYC, Intel Xeon).", "r²SCAN relaxation, 128 runs (170 atoms): 102 to 1,479 s each on 16 vCPUs (AMD EPYC, Intel Xeon).", "HSE06 single point, 4 runs (170 atoms): 487 to 857 s each on 16 vCPUs (AMD EPYC, Intel Xeon)."]}